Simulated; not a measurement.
{"formula": "Cu2PdTe4", "space_group": "Imma", "property": "band gap", "method": {"name": "HSE06, without phonons or spin–orbit coupling", "program": "dft", "known_error": "In our tests HSE06 closed several narrow gaps, of up to 0.3 eV, and an optical one of 0.75 eV. A zero can also be false where the real crystal has a lower symmetry."}, "notes": ["The calculation keeps the crystal's symmetry, so it could miss a gap that needs orbitals or charges to order, or atoms to pair."], "values": {"band_gap_eV": 0.0, "band_gap_with_spin_orbit_eV": null}, "structure": {"cell": {"a": 7.605, "b": 8.024, "c": 11.192}, "sites": [["Cu", "4c", 0.25, 0.25, 0.25], ["Cu", "4e", 0, 0.25, 0.6357], ["Pd", "4a", 0, 0, 0], ["Te", "8h", 0, 0.0151, 0.2415], ["Te", "8i", 0.2381, 0.25, 0.0088]], "relaxed_in": "r²SCAN", "starting_structure": "a calculated one from the Alexandria database"}, "ground_state": {"method": "r²SCAN", "program": "dft", "energy_above_hull_meV_per_atom": 68, "band_gap_eV": 0.0, "band_gap_with_spin_orbit_eV": 0.0, "magnetic_order": "none"}, "notes_on_the_results": {"notes": ["HSE06 with spin–orbit coupling wasn't run, since so plain a metal would have no gap with it either."]}, "run_times": {"this_property": ["HSE06 single point with band energies (14 atoms, 48 k-points, bands at 10 k-points): 1.7 min on 16 vCPUs (Intel Xeon).", "HSE06 single point (14 atoms, 48 k-points): 73 s on 16 vCPUs (Intel Xeon).", "Together these used 47 vCPU-minutes."]}}